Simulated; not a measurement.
{"formula": "Ti2IrZn", "space_group": "Cmcm", "property": "relaxed structure and formation energy", "method": {"name": "r²SCAN", "program": "dft", "known_error": "On alloys and other crystals with few anions or none in our tests, it missed measured formation enthalpies by 0.05 eV per atom and volumes by 1.5% on average. Its competing phases and elements may have used any of our builds. Put on one zero, their energies agreed within 0.13 meV per atom in nine of ten, but about one magnetic run in fifty ended in another state."}, "notes": ["The values with spin–orbit coupling rest on a further run, with no atom moved and the spins started along c. All the others leave it out.", "The hull is built from a list of measured and predicted phases of these elements, in the same method. Most of those were relaxed by a learned potential and then loosely by DFT, which in a few left the potential's cell as it was.", "In our tests the cohesive energies of 22 transition metals missed by 0.4 eV per atom on average, and a compound carries its elements' errors in proportion.", "The states at the Fermi level are averaged over about 0.1 eV.", "The formation energy is relative to ω-Ti (lower in r²SCAN than its usual form), fcc Ir and hcp Zn.", "Our list of phases has no other structure of this formula, so none was compared."], "caution": "Some of these results are doubtful; see the notes after them.", "structure": {"cell": {"a": 6.444, "b": 8.634, "c": 4.297}, "sites": [["Ti", "8g", 0.2534, 0.1189, 0.25], ["Ir", "4c", 0, 0.8705, 0.25], ["Zn", "4c", 0, 0.363, 0.25]], "relaxed_in": "r²SCAN", "before_relaxation": {"source": "a calculated one from the Alexandria database", "space_group": "Cmcm", "cell": {"a": 6.714, "b": 8.568, "c": 4.24}, "sites": [["Ti", "8g", 0.2477, 0.122, 0.25], ["Ir", "4c", 0, 0.8684, 0.25], ["Zn", "4c", 0, 0.3707, 0.25]]}}, "values": {"formation_energy_eV_per_atom": -0.592, "energy_above_hull_meV_per_atom": 49, "cohesive_energy_eV_per_atom": 5.08, "band_gap_eV": 0.0, "states_at_fermi_level_per_eV_per_atom": 0.8, "unenhanced_sommerfeld_coefficient_mJ_per_K2_per_mol_of_atoms": 1.89, "density_g_per_cm3": 9.82, "volume_Å3_per_atom": 14.94, "magnetic_order": "antiferromagnetic", "kind_of_order_is_decided_in_this_method": false, "net_moment_μB_per_formula_unit": 0.0, "formation_energy_with_spin_orbit_eV_per_atom": -0.591, "band_gap_with_spin_orbit_eV": 0.0, "states_at_fermi_level_with_spin_orbit_per_eV_per_atom": 0.83, "dimensions_of_bonding": 3, "is_polar": false, "nearest_neighbours_Å": {"Ti–Zn": 2.67, "Ti–Ir": 2.69}, "neighbours": {"Ti": "4 Zn (1 at 2.67, 2 at 2.68 and 1 at 2.72 Å), 4 Ir (1 at 2.69 and 3 at 2.70 Å) and 6 Ti at 2.97 to 3.27 Å", "Ir": "8 Ti (2 at 2.69 and 6 at 2.70 Å), 2 Zn at 2.95 Å and 2 Ir at 3.10 Å", "Zn": "8 Ti (2 at 2.67, 4 at 2.68 and 2 at 2.72 Å) and 2 Ir at 2.95 Å"}, "shortest_distances_of_other_pairs_Å": {"Zn–Zn": 3.2}, "lowest_mixture_of_other_formulas": [{"formula": "Ti2Ir", "space_group": "I4/mmm", "share_of_atoms": 0.375, "formation_energy_eV_per_atom": -0.781, "structure_is_by_analogy": true}, {"formula": "TiZn2", "space_group": "P6_3/mmc", "share_of_atoms": 0.375, "formation_energy_eV_per_atom": -0.29, "structure_is_from": "the Materials Project"}, {"formula": "TiIr", "space_group": "Cmmm", "share_of_atoms": 0.25, "formation_energy_eV_per_atom": -0.957, "structure_is_from": "OQMD"}], "energy_above_that_mixture_meV_per_atom": 49}, "notes_on_the_results": {"notes": ["DFT reaches this structure both by itself and after a learned potential has taken the relaxation's first steps. No distortion of lower symmetry was looked for, except any that an order of spins or orbitals brings, so the crystal may be unstable against one.", "The magnetic order is undecided, since the lowest states are too close to rank with confidence. DFT often gives a metal weak moments that the real one lacks, so this one's may not be real."]}, "run_times": {"relaxation_and_ground_state": ["The learned potential PET-MAD, first guess at the structure, which DFT may not use (8 atoms): 11 s on 4 vCPUs (Intel Xeon).", "r²SCAN single point, 10 runs (8 atoms): from 12 s (90 k-points, spin-polarised) to 61 s (256 k-points, spin-polarised, light settings) on 4 vCPUs (Intel Xeon), summing to 4.8 min.", "r²SCAN single point, 10 runs (spin-polarised): from 9 s (8 atoms, 720 k-points) to 68 s (16 atoms, 144 k-points, light settings) on 16 vCPUs, summing to 4.5 min.", "r²SCAN relaxation, 7 runs: from 10 s (8 atoms, 288 k-points, spin-polarised, 4 steps) to 89 s (16 atoms, 144 k-points, spin-polarised, 9 steps) on 16 vCPUs, summing to 3.8 min.", "r²SCAN relaxation (8 atoms, 120 k-points, spin-polarised, 5 steps): 27 s on 4 vCPUs (Intel Xeon).", "r²SCAN single point with band energies (16 atoms, 360 k-points, bands at 180 k-points, spin-polarised): 87 s on 16 vCPUs (Intel Xeon).", "r²SCAN single point with density of states (16 atoms, 108 k-points, 864-point k-mesh for the density of states, spin-polarised): 31 s on 16 vCPUs (AMD EPYC).", "r²SCAN+SOC single point with density of states (16 atoms, 108 k-points, 864-point k-mesh for the density of states): 57 s on 16 vCPUs (AMD EPYC).", "Together these used 3.3 vCPU-hours."]}}